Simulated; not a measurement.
{"formula": "PbFeO(BO3)", "space_group": "Pnma", "property": "the elastic constants, and the bulk, shear and Young's moduli", "method": {"name": "small strains, starting from the crystal as relaxed in r²SCAN", "program": "our DFT code", "run_in": "r²SCAN", "as_run": ["Our DFT code strained the relaxed crystal, in r²SCAN."], "by_quantity": ["bulk modulus: r²SCAN, Hill's mean"], "in_general": "The cell is strained slightly along each independent direction, its atoms are relaxed, and the elastic constants are read from the stresses, in the ground state's own method and magnetic order. The moduli are Hill's means for a dense polycrystal at 0 K. They say how a perfect crystal gives at first, and nothing of when it yields or breaks. Our DFT code, VASP or ABINIT gives the forces and stresses, and our own scripts fit the constants to them. Outside our DFT code they also relax the atoms, and they correct VASP's stress for its cutoff."}, "notes": ["Our DFT code strained the relaxed crystal, in r²SCAN."], "caution": "Some of these results are doubtful; see the notes after them.", "structure": {"cell": {"a": 7.074, "b": 5.977, "c": 8.37}, "sites": [["Pb", "4c", 0.0672, 0.25, 0.3563], ["Fe", "4a", 0, 0, 0], ["B", "4c", 0.2802, 0.25, 0.7667], ["O", "4c", 0.1831, 0.25, 0.9092], ["O", "4c", 0.3977, 0.25, 0.3853], ["O", "8d", 0.169, 0.5501, 0.1955]], "relaxed_in": "r²SCAN", "starting_structure": "a measured one from the Crystallography Open Database"}, "values": {"bulk_modulus_in_GPa": 68, "shear_modulus_in_GPa": 35, "Young's_modulus_in_GPa": 90}, "notes_on_the_results": {"notes": ["Elastic constants in GPa (atoms relaxed under strains of about 1%, x along a and y in the plane of a and b): C₁₁ = 60.3, C₁₂ = 39.7, C₁₃ = 68.0, C₂₂ = 194, C₂₃ = 78.4, C₃₃ = 117, C₄₄ = 69.4, C₅₅ = 59.5, C₆₆ = 44.9.", "A polycrystal, by Hill's mean: bulk modulus 68.4 GPa, shear modulus 35.3 GPa, Young's modulus 90.3 GPa, Poisson's ratio 0.28. The crystal is so anisotropic that the mean is only a rough guide, since Reuss's and Voigt's bounds put the bulk modulus between 54.3 and 82.6 GPa and the shear modulus between 23.5 and 47.1 GPa."]}, "run_times": {"this_calculation": ["Our DFT code, r²SCAN relaxation in a fixed cell for the elastic constants, 7 runs (28 atoms, 60 k-points, spin-polarised): from 21 s (2 steps) to 2.6 min (5 steps) on 16 vCPUs, summing to 8.1 min."]}}